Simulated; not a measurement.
{"formula": "Cs4LaAc3Te8", "space_group": "R-3m", "property": "relaxed structure and formation energy", "method": {"name": "r²SCAN+rVV10", "program": "dft", "known_error": "On compounds with a large volume per atom in our tests, it missed measured formation enthalpies by 0.06 eV per atom and volumes by 1.7% on average."}, "notes": ["A learned potential took the relaxation's first steps, and DFT finished it. No distortion of lower symmetry was looked for, except any that an order of spins or orbitals brings, so the crystal may be unstable against one.", "The values with spin–orbit coupling rest on a further run, with no atom moved. All the others leave it out.", "The hull is built from a list of measured and predicted phases of these elements, in the same method. Most of those were relaxed by a learned potential and then loosely by DFT, which in a few left the potential's cell as it was.", "A label such as Cs1 counts that element's sites, in the structure's order.", "The formation energy is relative to bcc Cs, double hcp La, fcc Ac and trigonal Te.", "Our list of phases has no other structure of this formula, so none was compared.", "Actinium has no stable isotope, so this crystal is radioactive.", "The gap in r²SCAN+rVV10 is typically 20 to 30% too narrow, by our tests.", "With spin–orbit coupling a gap in r²SCAN+rVV10 is usually too narrow, so it needn't be nearer the real one than the gap without."], "caution": "Some of these results are doubtful; see the notes after them.", "values": {"formation_energy_eV_per_atom": -1.773, "energy_above_hull_meV_per_atom": 2, "cohesive_energy_eV_per_atom": 4.2, "band_gap_eV": 2.06, "density_g_per_cm3": 5.48, "volume_Å3_per_atom": 44.91, "magnetic_order": "none", "formation_energy_with_spin_orbit_eV_per_atom": -1.767, "band_gap_with_spin_orbit_eV": 1.78, "dimensions_of_bonding": 3, "is_polar": false, "nearest_neighbours_Å": {"La–Te": 3.27, "Ac–Te": 3.34, "Cs–Te": 3.82}, "neighbours": {"Cs1": "6 Te at 3.88 Å [CsTe₆ octahedron, angles 79 to 101°]", "Cs2": "6 Te at 3.82 Å [CsTe₆ octahedron, angles 77 to 103°]", "La": "6 Te at 3.27 Å [LaTe₆ octahedron]", "Ac": "6 Te at 3.34 Å [AcTe₆ octahedron, angles 85 to 95°]", "Te1": "3 Ac at 3.34 Å and 3 Cs at 3.82 Å", "Te2": "1 La at 3.27 Å, 2 Ac at 3.34 Å and 3 Cs (2 at 3.82 and 1 at 3.88 Å)"}, "lowest_mixture_of_other_formulas": [{"formula": "CsAcTe2", "space_group": "R-3m", "share_of_atoms": 0.75, "formation_energy_eV_per_atom": -1.78, "structure_is_by_analogy": true}, {"formula": "CsLaTe2", "space_group": "R-3m", "share_of_atoms": 0.25, "formation_energy_eV_per_atom": -1.759, "structure_is_by_analogy": true}], "energy_above_that_mixture_meV_per_atom": 2}, "structure": {"cell": {"a": 9.668, "c": 26.632}, "sites": [["Cs", "3a", 0, 0, 0], ["Cs", "9e", 0.5, 0, 0], ["La", "3b", 0, 0, 0.5], ["Ac", "9d", 0.5, 0, 0.5], ["Te", "6c", 0, 0, 0.2354], ["Te", "18h", 0.1634, 0.8366, 0.5674]], "relaxed_in": "r²SCAN+rVV10", "before_relaxation": {"source": "a calculated one from the Alexandria database", "space_group": "R-3m", "cell": {"a": 9.75, "c": 26.913}, "sites": [["Cs", "3a", 0, 0, 0], ["Cs", "9e", 0.5, 0, 0], ["La", "3b", 0, 0, 0.5], ["Ac", "9d", 0.5, 0, 0.5], ["Te", "6c", 0, 0, 0.2344], ["Te", "18h", 0.1634, 0.8366, 0.5664]]}}, "notes_on_the_results": {"notes": ["Through its 6 Te, La shares edges with 6 Ac. Through its 6 Te, Ac shares edges with 2 La and 4 Ac. That count leaves out Cs.", "No moments survive from a start with parallel spins.", "Whether the band gap is direct is left open, since the calculated cell is nearly 4 copies of a smaller one, whose bands it folds together."]}, "run_times": {"relaxation_and_ground_state": ["The learned potential PET-MAD, first guess at the structure, which DFT may not use (16 atoms): 16 s on 4 vCPUs (AMD EPYC).", "r²SCAN+rVV10 single point, 2 runs (16 atoms): 55 s (2×2×2 k-mesh) and 2.3 min (16 k-points, spin-polarised) on 4 vCPUs (Intel Xeon).", "r²SCAN+rVV10 relaxation, 2 runs (16 atoms): 55 s (4×4×4 k-mesh, 2 steps) and 97 s (16 k-points, 8 steps) on 16 vCPUs (Intel Xeon).", "r²SCAN+rVV10 single point with band energies (16 atoms, 16 k-points, bands at 26 k-points): 49 s on 16 vCPUs (Intel Xeon).", "r²SCAN+rVV10 single point with band energies (16 atoms, 16 k-points, bands at 3 k-points): 72 s on 4 vCPUs (Intel Xeon).", "r²SCAN+rVV10+SOC single point with band energies, 2 runs (16 atoms, 2×2×2 k-mesh): 2.4 min (bands at 7 k-points) and 18 min (with a search for the band edges over many further k-points) on 16 vCPUs (Intel Xeon).", "Together these used 6.8 vCPU-hours."]}}